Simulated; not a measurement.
{"formula": "ZnNiPdF6", "space_group": "P-31c", "property": "band gap and magnetic moments under pressure", "method": {"name": "r²SCAN+U (U = 2.4 eV on Ni), from cells of slightly less and more volume with the shape and atoms relaxed, at 0 K", "program": "dft", "known_error": "In our tests of r²SCAN on nine mostly stiff crystals without moments, the gap's dE/d ln V was on average 1.0 eV from the measured one and its dE/dP 7 meV per GPa, though a soft crystal's error per GPa can be many times that, and those tests say nothing of a magnet's slopes."}, "notes": ["The remaining notes are on the crystal's structure and ground state.", "r²SCAN+U can choose the wrong magnetic order, or give one to a crystal that really has none."], "caution": "Some of these results are doubtful; see the notes after them.", "values": {"gap_slope_with_pressure_meV_per_GPa": -0.2, "gap_slope_with_log_volume_eV": 0.02, "least_direct_gap_slope_with_log_volume_eV": -1.96, "log_moment_slope_with_log_volume": 0.03, "hydrostatic_bulk_modulus_GPa": 98.8}, "structure": {"cell": {"a": 5.217, "c": 9.224}, "sites": [["Zn", "2c", "1/3", "2/3", 0.25], ["Ni", "2d", "2/3", "1/3", 0.25], ["Pd", "2b", 0, 0, 0], ["F", "12i", 0.004, 0.3498, 0.6336]], "relaxed_in": "r²SCAN+U (U = 2.4 eV on Ni)", "starting_structure": "a calculated one from the Alexandria database"}, "ground_state": {"method": "r²SCAN+U", "program": "dft", "energy_above_hull_meV_per_atom": 18, "band_gap_eV": 2.02, "magnetic_order": "ferrimagnetic"}, "notes_on_the_results": {"notes": ["With 2% less and more volume (steps of 0.02 in ln V), and the shape and atoms relaxed, in the same magnetic order, the pressure changes by +2.05 and −1.90 GPa, which is a bulk modulus of 98.8 GPa. Each 1% of volume changes a by 0.16% and c by 0.69%.", "The r²SCAN+U gap changes by −2 meV when squeezed and by −1 meV when stretched, so dE/d ln V is 0.02 eV and dE/dP is −0.2 meV per GPa. The two sides differ, so that slope is rough.", "The least direct gap changes by +39 meV when squeezed and by −40 meV when stretched, so its dE/d ln V is −1.96 eV and its dE/dP is 19.9 meV per GPa.", "The integral of the spin density's size, which is 0.42 μB per atom, changes by −0.06% when squeezed and by +0.06% when stretched, so d ln m/d ln V is 0.03.", "A slope of under 1 eV in the volume is within the method's error, so even its sign is unsure.", "The remaining notes are on the crystal's structure and ground state.", "The crystal has moments on Pd, which has no U, and in our tests on such compounds the gap in r²SCAN+U was typically a third of HSE06's."]}, "run_times": {"this_property": ["r²SCAN+U relaxation in a fixed cell, 5 runs (18 atoms, 196 k-points, spin-polarised): from 11 s (1 step) to 19 s (4 steps) on 16 vCPUs (AMD EPYC), summing to 80 s.", "r²SCAN+U single point with band energies, 3 runs (18 atoms, 196 k-points, spin-polarised): from 11 s to 14 s (both of those: bands at 25 k-points) on 16 vCPUs (AMD EPYC), summing to 38 s.", "Together these used 31 vCPU-minutes."]}}